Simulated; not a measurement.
{"formula": "AmI2", "space_group": "P2_1/c", "property": "refractive index and optical absorption", "method": {"name": "r²SCAN+rVV10 by independent particles, moved to HSE06's gap, without excitons, local fields, phonons or spin–orbit coupling", "program": "dft", "known_error": "In our test on PbTe, whose gap spin–orbit coupling nearly closes, this method falsely made it a solar cell of 28% efficiency."}, "notes": ["Spin–orbit coupling, which is left out, may change the gap and this spectrum.", "The onsets share the error of HSE06's gap. We have no test on such magnets, and in our tests on four magnetic dioxides of actinides HSE06 missed the measured gap by 0.3 eV on average.", "Coordinates of k are in the reciprocal axes of the conventional cell.", "The remaining notes are on the crystal's structure and ground state.", "Nearly all the compounds of Am from which the hull is built are copies of like elements' compounds, so a missing competing phase is likelier than usual.", "In our tests against measurement, r²SCAN bound trivalent americium too weakly, by about 0.8 eV for each Am atom, and tetravalent by 0.4. So it can make americium divalent where it really isn't.", "r²SCAN puts the filled 5f levels of americium too high and the empty ones too low, so the real gap may be much wider than r²SCAN's, as it was by 1.5 to 2 eV in our tests of three dioxides.", "The ground state's two gaps alone don't show whether spin–orbit coupling has inverted the bands.", "With spin–orbit coupling a gap in r²SCAN+rVV10 is usually too narrow, unless the bands are inverted, so it needn't be nearer the real one than the gap without.", "r²SCAN+rVV10 can choose the wrong magnetic order, or give one to a crystal that really has none."], "caution": "Some of these results are doubtful; see the notes after them.", "structure": {"cell": {"a": 7.389, "b": 8.207, "c": 7.779, "beta": 97.52}, "sites": [["Am", "4e", 0.2069, 0.0558, 0.3082], ["I", "4e", 0.0865, 0.7241, 0.5025], ["I", "4e", 0.3993, 0.1068, 0.717]], "relaxed_in": "r²SCAN+rVV10", "starting_structure": "a measured one from the Crystallography Open Database"}, "values": {"refractive_index_at_long_wavelengths": 2.22, "electronic_permittivity": 4.91, "refractive_index_at_589_nm": 2.4, "refractive_index_at_589_nm_by_polarisation": {"at 19° from c": 2.36, "at 11° from a": 2.41, "along b": 2.43}, "birefringence_at_long_wavelengths": 0.047, "birefringence_at_589_nm": 0.072, "abbe_number": null, "onset_of_direct_absorption_at_1_per_μm_eV": 2.51, "onset_above_band_gap_eV": 0.14, "onset_of_direct_absorption_at_10_per_μm_eV": 2.74, "direct_absorption_at_589_nm_per_μm": 0, "efficiency_of_an_ideal_solar_cell_0.5_μm_thick_by_direct_absorption_percent": 11.6}, "ground_state": {"method": "r²SCAN+rVV10", "program": "dft", "energy_above_hull_meV_per_atom": 0, "magnetic_order": "ferromagnetic"}, "notes_on_the_results": {"notes": ["Spin–orbit coupling takes much of r²SCAN+rVV10's gap, so this spectrum, which lacks it, may be far from the real one.", "Every transition is moved up by 1.26 eV, which makes the least direct gap 2.47 eV, as in HSE06. The band gap in HSE06 is 2.37 eV, and without phonons nothing is absorbed between the two.", "The transition across r²SCAN+rVV10's least direct gap, at the zone-boundary point k = (0.5, 0, 0), is weak: its Kane energy 2|p|²/m is 0.39 eV, as a mean over polarisations. That is summed over the 3 transitions within about 0.03 eV of the lowest. No transition at that point up to 3.0 eV higher has a mean Kane energy of 1 eV.", "Some polarisation reaches 1 per μm at 2.47 eV, and at 2.59 eV all of them do, a spread of 0.11 eV. The first polarisation lies at 23° from a and the last along b, 90° apart.", "Up to 9 eV, the mean ε₂, smoothed, has peaks of 3.7 at 2.9 eV and 8.3 at 7.8 eV.", "The mean index rises by 0.3469 from 656 to 486 nm, for an Abbe number of 4.0, which doesn't count, since the crystal absorbs at or near those wavelengths.", "Sunlight (AM1.5G) offers 7.9 mA/cm² above the band gap of 2.37 eV, of which a film 500 nm thick on a mirror, with no reflection at its front, absorbs 6.1 by direct transitions. With only the radiative loss of a perfect absorber with that gap, a film's efficiency would be 11.6%. That is as uncertain as the absorption near the edge.", "The shift exceeds the gap that it corrects, so the strength of the absorption near the edge is uncertain. Where that absorption is strong, the index is uncertain too, even at long wavelengths. In a magnet one shift for all transitions is crude, and those within an ion's own shell, which colour many such crystals, are missing. With Am, spin–orbit coupling could lower the edge by anything from almost nothing to about 1.2 eV, depending on which states form it. If p, d or f levels of Am and I form a band edge, spin–orbit coupling mixes them, which can brighten a weak or forbidden transition, though not one that parity forbids, and can shrink the spread between polarisations. r²SCAN+rVV10 misplaces the f levels of Am, so the transitions from or to them are unreliable.", "The remaining notes are on the crystal's structure and ground state.", "Its volume ends 6% smaller than in the measured structure from which it began, which is beyond the usual error.", "The gap depends on the magnetic order: on the k-points of the final runs in r²SCAN+rVV10, an order with opposed spins at +4.2 meV per Am has a gap about 0.3 eV wider than the given order's."]}, "run_times": {"this_property": ["HSE06 single point with band energies (12 atoms, 3×3×3 k-mesh, bands at 8 k-points, spin-polarised): 11 min on 16 vCPUs (AMD EPYC).", "r²SCAN+rVV10 single point with independent-particle optics, 2 runs (12 atoms, 128 k-points, spin-polarised): 2.0 min (1 k-point for the optics, 70 empty bands) and 47 min (127 empty bands) on 16 vCPUs (AMD EPYC).", "Together these used 16 vCPU-hours."]}}